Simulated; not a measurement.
{"formula": "MnBi", "space_group": "P6_3/mmc", "property": "orbital make-up of the electronic states", "method": {"name": "r²SCAN, with Löwdin's projections of the states", "program": "our DFT code", "known_error": "In our tests on 61 crystals, our DFT code and VASP agreed within 0.05 eV on a centre and 1 point on a share nine times in ten, but another choice of orbitals often changes a share by 10 to 60% of itself, and typically moves a centre by 0.1 eV, or by 0.3 for an early metal's d and 0.7 for a metal's p."}, "notes": ["Our DFT code projects the states on free atoms' orbitals, made orthogonal by Löwdin's method, and our own script averages over energy, so counts and shares are approximate.", "A shell's centre is the mean energy of the middle 80% of its filled states, over all its element's atoms, and its marks are the means around their 10% and 90% points. Its count includes its share of the bonds, so a formally empty shell has one too.", "Energies are from the Fermi level, and states are counted down to −12 eV, or −17 for Bi 6s and Bi 6p. A shell may have gaps between its marks, so its centre is a mean and needn't be a level. Weight in a distant band can pull a mark far out, and the centre too.", "Densities of states are of both spins, and are converged to about 5%, except beside narrow peaks and in dips. Those at the Fermi level are averaged over about 0.1 eV, so beside a steep edge they take in its tail.", "The rest of the states lies in shells that aren't named, such as most elements' outer s, or in no orbital, as between the atoms. Most metals' empty p shells aren't projected on, so their neighbours' counts and shares take in part of that weight.", "These states are calculated without spin–orbit coupling, which would split Bi 6p.", "The remaining notes are on the crystal's structure and ground state.", "r²SCAN can give a metal moments that are too large, or that the real one lacks, and can choose the wrong order.", "r²SCAN's large moments on Mn made several metals' volumes over 5% too large in our tests."], "values": {"filled_shells": {"Mn 3d": {"electrons_per_atom": 5.5, "centre_eV": -3.62, "lower_mark_eV": -4.6, "upper_mark_eV": -1.8}, "Bi 6s": {"electrons_per_atom": 1.9, "centre_eV": -11.27, "lower_mark_eV": -12.1, "upper_mark_eV": -7.4}, "Bi 6p": {"electrons_per_atom": 3.8, "centre_eV": -2.95, "lower_mark_eV": -5.1, "upper_mark_eV": -0.9}}, "states_at_the_fermi_level_per_eV_per_atom": 0.38, "mean_states_per_eV_per_atom_in_ranges_from_the_fermi_level": {"−1.5 to 0 eV": 0.43, "−0.3 to 0 eV": 0.3, "0 to 0.3 eV": 0.44, "0 to 1.5 eV": 0.87}, "shares_at_the_fermi_level_percent": {"Bi 6p": 46, "Mn 3d": 39, "Bi 6s": 2, "the rest": 13}, "states_at_the_fermi_level_per_eV_per_atom_of_its_element": {"Mn 3d": 0.29, "Bi 6s": 0.013, "Bi 6p": 0.34}}, "structure": {"cell": {"a": 4.305, "c": 6.062}, "sites": [["Mn", "2a", 0, 0, 0], ["Bi", "2c", "1/3", "2/3", 0.25]], "relaxed_in": "r²SCAN", "starting_structure": "a measured one from the Crystallography Open Database"}, "ground_state": {"method": "r²SCAN", "program": "our DFT code", "energy_above_hull_meV_per_atom": 0, "magnetic_order": "ferromagnetic"}, "notes_on_the_results": {"notes": ["Within 1.5 eV of the Fermi level the density of states, per eV and atom and averaged over about 0.1 eV, is highest (2.23) at +1.45 eV. Within 1.5 eV of the Fermi level it is lowest (0.27) at −0.35 eV."]}, "run_times": {"this_property": ["Our DFT code, r²SCAN single point with density of states (4 atoms, 600 k-points, 3,564-point k-mesh for the density of states, spin-polarised): 30 s on 4 vCPUs (AMD EPYC)."]}}